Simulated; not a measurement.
{"formula": "NaInTeS", "space_group": "Cc", "property": "refractive index and optical absorption", "method": {"name": "r²SCAN+rVV10 by independent particles, moved to HSE06's gap, without excitons, local fields, phonons or spin–orbit coupling", "program": "dft", "known_error": "In our tests on 54 crystals with direct gaps over 1.2 eV, it missed the refractive index measured below the gap by 3% on average, while Abbe numbers were about a quarter too high, and absorption near the edge was often only half the measured."}, "notes": ["If p, d or f levels of Te form a band edge, spin–orbit coupling mixes them, which can shrink the spread between polarisations.", "The onsets share the error of HSE06's gap. In our tests on 150 semiconductors to which it gave 1 to 4 eV, HSE06 missed the measured gap by 0.3 eV on average, and was up to about 1 eV too narrow in ionic ones.", "The remaining notes are on the crystal's structure and ground state.", "The gap in r²SCAN+rVV10 is typically 20 to 30% too narrow, by our tests."], "caution": "Some of these results are doubtful; see the notes after them.", "structure": {"cell": {"a": 9.475, "b": 10.369, "c": 6.543, "beta": 131.59}, "sites": [["Na", "4a", 0, 0.1457, 0], ["In", "4a", 0.0194, 0.389, 0.4458], ["Te", "4a", 0.1368, 0.1413, 0.6653], ["S", "4a", 0.1158, 0.3997, 0.1749]], "relaxed_in": "r²SCAN+rVV10", "starting_structure": "a calculated one from the Open Quantum Materials Database"}, "values": {"refractive_index_at_long_wavelengths": 2.36, "electronic_permittivity": 5.57, "refractive_index_at_589_nm": 2.57, "refractive_index_at_589_nm_by_polarisation": {"at 8° from c": 2.42, "nearly perpendicular to the bc plane": 2.62, "along b": 2.65}, "birefringence_at_long_wavelengths": 0.201, "birefringence_at_589_nm": 0.225, "abbe_number": null, "onset_of_direct_absorption_at_1_per_μm_eV": 2.55, "onset_above_band_gap_eV": 0.12, "onset_of_direct_absorption_at_10_per_μm_eV": 3.22, "direct_absorption_at_589_nm_per_μm": 0, "efficiency_of_an_ideal_solar_cell_0.5_μm_thick_by_direct_absorption_percent": 10.9}, "ground_state": {"method": "r²SCAN+rVV10", "program": "dft", "energy_above_hull_meV_per_atom": 50, "magnetic_order": "none"}, "notes_on_the_results": {"notes": ["Every transition is moved up by 0.41 eV, which makes the least direct gap 2.44 eV, as in HSE06. That is also its band gap.", "The transition across r²SCAN+rVV10's least direct gap, at Γ, is allowed: its Kane energy 2|p|²/m is 2.48 eV, as a mean over polarisations.", "Some polarisation reaches 1 per μm at 2.45 eV, and at 2.95 eV all of them do, a spread of 0.50 eV. The first polarisation lies nearly perpendicular to the ab plane and the last along b, 90° apart.", "Up to 9 eV, the mean ε₂, smoothed by 0.1 eV, has peaks of 7.7 at 3.8 eV and 8.8 at 6.0 eV.", "The mean index rises by 0.2225 from 656 to 486 nm, for an Abbe number of 7.1, which doesn't count, since the crystal absorbs at or near those wavelengths.", "Sunlight (AM1.5G) offers 7.0 mA/cm² above the band gap of 2.44 eV, of which a film 500 nm thick on a mirror, with no reflection at its front, absorbs 5.5. With only the radiative loss of a perfect absorber with that gap, a film's efficiency would be 10.9%.", "Spin–orbit coupling, which is left out, narrows the least direct gap by 0.10 eV, and may move the onsets by as much.", "The remaining notes are on the crystal's structure and ground state.", "The crystal's relaxation moved far from the starting structure."]}, "run_times": {"this_property": ["HSE06 single point with band energies (8 atoms, 48 k-points, bands at 3 k-points): 13 s on 16 vCPUs (AMD EPYC).", "r²SCAN+rVV10 single point with independent-particle optics (8 atoms, 75 k-points, 87 bands, k·p interpolation between the k-points): 31 s on 4 vCPUs (AMD EPYC).", "r²SCAN+rVV10 single point with independent-particle optics (8 atoms, 75 k-points, 1 k-point for the optics, 16 empty bands): 23 s on 4 vCPUs (AMD EPYC).", "Together these used 7.1 vCPU-minutes."]}}